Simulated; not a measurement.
{"formula": "Ru3PdGa4", "space_group": "Pmmm", "property": "Mössbauer parameters", "of": {"nucleus": "99Ru"}, "method": {"name": "r²SCAN", "program": "dft", "known_error": "In our tests its isomer shifts missed 11 measured ones by 0.06 mm/s on average, of a range of 1.9."}, "notes": ["The parameters are for atoms at rest. Velocities are for the γ ray of 89.4 keV. The coupling is eQVzz, for the excited level's tabulated quadrupole moment Q of +231 mb (Stone, IAEA, INDC(NDS)-0833, 2021). A site's number counts its element's sites in the structure's order.", "The isomer shift is against Ru metal, from the density at the nucleus by a straight line that is fitted to the measured shifts of 11 sites. Four of those are complex ions, which we calculated in salts of our own choice. We haven't compared this nucleus's calculated couplings with measured ones."], "values": {"sites": {"Ru1": {"isomer_shift_mm_per_s": -0.62, "quadrupole_coupling_mm_per_s": 0.06, "Vzz_1e21_V_per_m2": 0.73, "asymmetry": 0.79, "Vzz_axis": "along b"}, "Ru2": {"isomer_shift_mm_per_s": -0.65, "quadrupole_coupling_mm_per_s": -0.12, "Vzz_1e21_V_per_m2": -1.49, "asymmetry": 0.39, "Vzz_axis": "along a"}}, "mean_isomer_shift_mm_per_s": -0.64}, "structure": {"cell": {"a": 3.06, "b": 4.209, "c": 8.483}, "sites": [["Ru", "1a", 0, 0, 0], ["Ru", "2r", 0, 0.5, 0.2582], ["Pd", "1c", 0, 0, 0.5], ["Ga", "1f", 0.5, 0.5, 0], ["Ga", "1h", 0.5, 0.5, 0.5], ["Ga", "2s", 0.5, 0, 0.2408]], "relaxed_in": "r²SCAN", "starting_structure": "a calculated one from the Alexandria database"}, "ground_state": {"method": "r²SCAN", "program": "dft", "energy_above_hull_meV_per_atom": 2, "magnetic_order": "none"}, "notes_on_the_results": {"notes": ["At Ru1, a coarser mesh of k-points changes the quadrupole coupling by 0.01 mm/s.", "By Löwdin's projections, Ru1's d orbitals hold 7.57 electrons, and dxy + dx²−y² − (dxz + dyz)/2 − dz² is 0.00, with z along the axis of Vzz; Ru2's d orbitals hold 7.57 electrons, and dxy + dx²−y² − (dxz + dyz)/2 − dz² is +0.03, with z along the axis of Vzz. These counts move charge from anions to cations, so they compare only between sites with like neighbours, and to about 0.03 electron. A positive imbalance makes Vzz more positive, but uneven p orbitals, which aren't counted, often outweigh it."]}, "run_times": {"this_property": ["r²SCAN single point with electric field gradients, 2 runs (8 atoms): 11 s (1,650 k-points) and 23 s (3,528 k-points) on 16 vCPUs (AMD EPYC).", "r²SCAN single point (8 atoms, 800 k-points): 33 s on 4 vCPUs (AMD EPYC).", "Together these used 11 vCPU-minutes."]}}